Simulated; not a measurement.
{"formula": "Pd6GeBi2", "space_group": "Immm", "property": "relaxed structure and formation energy", "method": {"name": "r²SCAN", "program": "dft", "known_error": "On compounds other than oxides and halides in our tests, it missed measured formation enthalpies by 0.06 eV per atom and volumes by 1.6% on average. Its competing phases and elements may have used any of our builds. Put on one zero, their energies agreed within 0.13 meV per atom in nine of ten, but about one magnetic run in fifty ended in another state."}, "notes": ["A learned potential took the relaxation's first steps, and DFT finished it. No distortion of lower symmetry was looked for, except any that an order of spins or orbitals brings, so the crystal may be unstable against one.", "The values with spin–orbit coupling rest on a further run, with no atom moved. All the others leave it out. In our tests on four compounds of Pb, formation energies lay 0.12 eV per atom below measured enthalpies on average without the coupling, and 0.03 below with it.", "The hull is built from a list of measured and predicted phases of these elements, in the same method. Most of those were relaxed by a learned potential and then loosely by DFT, which in a few left the potential's cell as it was.", "In our tests the cohesive energies of 22 transition metals missed by 0.4 eV per atom on average, and a compound carries its elements' errors in proportion.", "Without spin–orbit coupling, which lowers free atoms of Tl, Pb, Bi and Po, the cohesive energy is too high.", "The states at the Fermi level are averaged over about 0.1 eV.", "A label such as Pd1 counts that element's sites, in the structure's order.", "The formation energy is relative to fcc Pd (ferromagnetic in r²SCAN, unlike the real metal; the moments lower that metal by about 10 meV per Pd atom), diamond Ge and rhombohedral Bi.", "Our list of phases has no other structure of this formula, so none was compared."], "values": {"formation_energy_eV_per_atom": -0.263, "energy_above_hull_meV_per_atom": 90, "cohesive_energy_eV_per_atom": 3.93, "band_gap_eV": 0.0, "states_at_fermi_level_per_eV_per_atom": 0.34, "unenhanced_sommerfeld_coefficient_mJ_per_K2_per_mol_of_atoms": 0.81, "density_g_per_cm3": 10.84, "volume_Å3_per_atom": 19.21, "magnetic_order": "none", "formation_energy_with_spin_orbit_eV_per_atom": -0.226, "band_gap_with_spin_orbit_eV": 0.0, "states_at_fermi_level_with_spin_orbit_per_eV_per_atom": 0.34, "dimensions_of_bonding": 3, "is_polar": false, "nearest_neighbours_Å": {"Pd–Ge": 2.46, "Pd–Bi": 2.75}, "neighbours": {"Pd1": "2 Ge at 2.46 Å (105° apart), 5 Pd (4 at 2.79 and 1 at 3.00 Å) and 2 Bi at 2.82 Å", "Pd2": "1 Ge at 2.54 Å, 3 Bi (1 at 2.75 and 2 at 2.85 Å) and 5 Pd (2 at 2.79, 2 at 2.90 and 1 at 3.13 Å)", "Ge": "8 Pd (4 at 2.46 and 4 at 2.54 Å) [cube]", "Bi": "8 Pd (2 at 2.75, 2 at 2.82 and 4 at 2.85 Å)"}, "shortest_distances_of_other_pairs_Å": {"Bi–Bi": 3.67, "Ge–Ge": 3.89}, "lowest_mixture_of_other_formulas": [{"formula": "Pd5GeBi", "space_group": "P4/mmm", "share_of_atoms": 0.778, "formation_energy_eV_per_atom": -0.368, "structure_is_by_analogy": true}, {"formula": "PdBi", "space_group": "P6_3/mmc", "share_of_atoms": 0.222, "formation_energy_eV_per_atom": -0.298, "structure_is_from": "the Materials Project"}], "energy_above_that_mixture_meV_per_atom": 90}, "structure": {"cell": {"a": 3.891, "b": 7.283, "c": 12.202}, "sites": [["Pd", "4g", 0, 0.2058, 0], ["Pd", "8l", 0, 0.2851, 0.3357], ["Ge", "2b", 0, 0.5, 0.5], ["Bi", "4j", 0.5, 0, 0.3498]], "relaxed_in": "r²SCAN", "before_relaxation": {"source": "a calculated one from the Alexandria database", "space_group": "Immm", "cell": {"a": 3.95, "b": 7.363, "c": 12.221}, "sites": [["Pd", "4g", 0, 0.2044, 0], ["Pd", "8l", 0, 0.282, 0.3356], ["Ge", "2b", 0, 0.5, 0.5], ["Bi", "4j", 0.5, 0, 0.3499]]}}, "notes_on_the_results": {"notes": ["No lower state came from starting with parallel spins."]}, "run_times": {"relaxation_and_ground_state": ["The learned potential PET-MAD, first guess at the structure, which DFT may not use (9 atoms): 10 s on 4 vCPUs (Intel Xeon).", "r²SCAN single point, 5 runs (9 atoms): from 14 s (48 k-points, spin-polarised) to 42 s (540 k-points) on 4 vCPUs (Intel Xeon), summing to 2.3 min.", "r²SCAN relaxation (9 atoms, 240 k-points, 6 steps): 9 s on 16 vCPUs (AMD EPYC).", "r²SCAN single point with band energies (9 atoms, 240 k-points, bands at 233 k-points): 15 s on 16 vCPUs (AMD EPYC).", "r²SCAN single point with density of states (9 atoms, 135 k-points, 1,080-point k-mesh for the density of states): 12 s on 16 vCPUs (AMD EPYC).", "r²SCAN+SOC single point with density of states (9 atoms, 135 k-points, 1,080-point k-mesh for the density of states): 23 s on 16 vCPUs (AMD EPYC).", "Together these used 25 vCPU-minutes."]}}